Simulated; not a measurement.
{"formula": "KCOF3", "space_group": "P2_1/c", "property": "orbital make-up of the electronic states", "method": {"name": "r²SCAN, with Löwdin's projections of the states", "program": "our DFT code", "known_error": "In our tests on 61 crystals, our DFT code and VASP agreed within 0.05 eV on a centre and 1 point on a share nine times in ten, but another choice of orbitals often changes a share by 10 to 60% of itself, and typically moves a centre by 0.1 eV, or by 0.3 for an early metal's d and 0.7 for a metal's p."}, "notes": ["Our DFT code projects the states on free atoms' orbitals, made orthogonal by Löwdin's method, and our own script averages over energy, so counts and shares are approximate.", "A shell's centre is the mean energy of the middle 80% of its filled states, over all its element's atoms, and its marks are the means around their 10% and 90% points. Its count includes its share of the bonds, so a formally empty shell has one too.", "What a shell has below the lowest energy that is counted, as in the 2s bands of N, O and F, is left out, so its count can be short.", "Energies are from the valence-band top, and states are counted down to −12 eV, or −17 for K 3p. A shell may have gaps between its marks, so its centre is a mean and needn't be a level. Weight in a distant band can pull a mark far out, and the centre too.", "The shares of the highest filled and the lowest empty state are means over any states that are degenerate with them. Those within 0.3 eV can differ, since a flatter band nearby can outweigh that state.", "The remaining notes are on the crystal's structure and ground state.", "The gap of a halide in r²SCAN is typically 25 to 35% too narrow, by our tests."], "caution": "Some of these results are doubtful; see the notes after them.", "values": {"filled_shells": {"K 3p": {"electrons_per_atom": 6.0, "centre_eV": -10.19, "lower_mark_eV": -10.3, "upper_mark_eV": -9.9}, "C 2p": {"electrons_per_atom": 1.3, "centre_eV": -6.63, "lower_mark_eV": -8.3, "upper_mark_eV": -2.5}, "O 2p": {"electrons_per_atom": 4.8, "centre_eV": -1.33, "lower_mark_eV": -5.6, "upper_mark_eV": 0.0}, "F 2p": {"electrons_per_atom": 5.4, "centre_eV": -3.8, "lower_mark_eV": -7.8, "upper_mark_eV": -1.8}}, "shares_within_0.3_eV_of_the_valence_band_top_percent": {"O 2p": 75, "F 2p": 20, "C 2p": 3, "the rest": 2}, "shares_within_0.3_eV_of_the_conduction_band_bottom_percent": {"F 2p": 3, "C 2p": 2, "the rest": 95}, "shares_of_the_highest_filled_state_percent": {"O 2p": 75, "F 2p": 20, "C 2p": 3, "the rest": 1}, "shares_of_the_lowest_empty_state_percent": {"F 2p": 2, "C 2p": 1, "the rest": 96}}, "structure": {"cell": {"a": 5.53, "b": 7.068, "c": 8.42, "beta": 91.02}, "sites": [["K", "4e", 0.228, 0.1548, 0.1738], ["C", "4e", 0.2379, 0.6979, 0.0765], ["O", "4e", 0.0558, 0.705, 0.5892], ["F", "4e", 0.277, 0.5586, 0.1948], ["F", "4e", 0.2629, 0.5955, 0.9358], ["F", "4e", 0.463, 0.7005, 0.5848]], "relaxed_in": "r²SCAN", "starting_structure": "a calculated one from the Materials Project"}, "ground_state": {"method": "r²SCAN", "program": "our DFT code", "energy_above_hull_meV_per_atom": 7, "magnetic_order": "none"}, "notes_on_the_results": {"notes": ["The highest energy at which K 3p holds most of the states is −10.10 eV, and the next band begins 0.50 eV above that.", "The rest of the states lies in shells that aren't named, such as most elements' outer s, or in no orbital, as between the atoms. At the conduction-band bottom it is so large that the named shells are a poor description. Most metals' empty p shells aren't projected on, so their neighbours' counts and shares take in part of that weight."]}, "run_times": {"this_property": ["Our DFT code, r²SCAN single point with density of states (24 atoms, 60 k-points, 560-point k-mesh for the density of states): 65 s on 16 vCPUs (Intel Xeon)."]}}